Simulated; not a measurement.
{"formula": "BaCaCuO3", "space_group": "C2/m", "property": "infrared spectrum", "method": {"name": "r²SCAN, from the harmonic vibrations at Γ and the Born charges, with those charges from Berry phases, and with the electronic permittivity in HSE06", "program": "dft", "known_error": "In our tests of r²SCAN on 200 measured infrared and Raman lines of 41 crystals, half of the frequencies were within 1.6% and nine in ten within 7%, soft ones worst, but no intensity was compared with a measurement; none of those tests was on a magnet."}, "notes": ["In our tests HSE06's electronic permittivity was 5% below the measured one in MnO, and 7 to 25% below PBEsol+U's in four oxides.", "By symmetry, the optical modes are 12Ag + 6Bg, seen in Raman spectra alone; and 5Au + 10Bu, seen in infrared spectra alone.", "Only a few kinds of bond are examined in naming a mode's motion, so it may also stretch others.", "The magnetic order has less symmetry than the atoms, and the modes are averaged over its domains, so any splitting that it causes is left out.", "The lines are at their harmonic, transverse frequencies. Stability away from Γ wasn't calculated. Intensities are areas, averaged over directions and for a mole of the formula as it's written. A relative one has the largest as 100, and is null where symmetry forbids the line. Brackets give the direction of the field that is absorbed. Only the main shares of the kinetic energy are given.", "The remaining notes are on the crystal's structure and ground state.", "r²SCAN can choose the wrong magnetic order, or give one to a crystal that really has none."], "caution": "Some of these results are doubtful; see the notes after them.", "values": {"infrared_active_lines": 15, "strongest_line_cm-1": 318, "its_intensity_km_per_mol": 565, "total_intensity_km_per_mol": 3683, "highest_polar_longitudinal_frequency_cm-1": 610, "lines": [{"frequency_cm-1": 84, "symmetry": "Bg", "relative_intensity": null, "raman_active": true, "kinetic_energy": "Ba 97%"}, {"frequency_cm-1": 102, "symmetry": "Ag", "relative_intensity": null, "raman_active": true, "kinetic_energy": "Ba 90%"}, {"frequency_cm-1": 107, "symmetry": "Au (∥ b)", "relative_intensity": 3, "raman_active": false, "kinetic_energy": "Ba 50%, Ca 27%, Cu 15%"}, {"frequency_cm-1": 109, "symmetry": "Ag", "relative_intensity": null, "raman_active": true, "kinetic_energy": "Ba 47%, Cu 39%"}, {"frequency_cm-1": 133, "symmetry": "Bg", "relative_intensity": null, "raman_active": true, "kinetic_energy": "Cu 66%, O 33%"}, {"frequency_cm-1": 135, "symmetry": "Bu (⊥ b)", "relative_intensity": 7, "raman_active": false, "kinetic_energy": "Ba 50%, Ca 25%"}, {"frequency_cm-1": 146, "symmetry": "Bu (⊥ b)", "relative_intensity": 47, "raman_active": false, "kinetic_energy": "Cu 41%, Ba 33%, O 22%"}, {"frequency_cm-1": 154, "symmetry": "Ag", "relative_intensity": null, "raman_active": true, "kinetic_energy": "Cu 74%, O 17%"}, {"frequency_cm-1": 159, "symmetry": "Ag", "relative_intensity": null, "raman_active": true, "kinetic_energy": "Cu 36%, Ba 34%, O 19%"}, {"frequency_cm-1": 167, "symmetry": "Bg", "relative_intensity": null, "raman_active": true, "kinetic_energy": "Ca 98%"}, {"frequency_cm-1": 180, "symmetry": "Ag", "relative_intensity": null, "raman_active": true, "kinetic_energy": "O 81%"}, {"frequency_cm-1": 182, "symmetry": "Au (∥ b)", "relative_intensity": 48, "raman_active": false, "kinetic_energy": "Ca 59%, Cu 26%"}, {"frequency_cm-1": 198, "symmetry": "Bu (⊥ b)", "relative_intensity": 13, "raman_active": false, "kinetic_energy": "O 78%, Cu 19%"}, {"frequency_cm-1": 219, "symmetry": "Bu (⊥ b)", "relative_intensity": 35, "raman_active": false, "kinetic_energy": "Ca 57%, Cu 25%"}, {"frequency_cm-1": 244, "symmetry": "Ag", "relative_intensity": null, "raman_active": true, "kinetic_energy": "Ca 72%"}, {"frequency_cm-1": 257, "symmetry": "Ag", "relative_intensity": null, "raman_active": true, "kinetic_energy": "Ca 91%"}, {"frequency_cm-1": 259, "symmetry": "Bu (⊥ b)", "relative_intensity": 14, "raman_active": false, "kinetic_energy": "Ca 56%, O 19%, Cu 15%"}, {"frequency_cm-1": 295, "symmetry": "Bg", "relative_intensity": null, "raman_active": true, "kinetic_energy": "O 97%"}, {"frequency_cm-1": 304, "symmetry": "Bu (⊥ b)", "relative_intensity": 70, "raman_active": false, "kinetic_energy": "O 80%"}, {"frequency_cm-1": 307, "symmetry": "Ag", "relative_intensity": null, "raman_active": true, "kinetic_energy": "O 97%"}, {"frequency_cm-1": 312, "symmetry": "Au (∥ b)", "relative_intensity": 12, "raman_active": false, "kinetic_energy": "O 94%"}, {"frequency_cm-1": 318, "symmetry": "Au (∥ b)", "relative_intensity": 100, "raman_active": false, "kinetic_energy": "O 79%, Cu 21%"}, {"frequency_cm-1": 339, "symmetry": "Bg", "relative_intensity": null, "raman_active": true, "kinetic_energy": "O 80%, Cu 20%"}, {"frequency_cm-1": 343, "symmetry": "Bu (⊥ b)", "relative_intensity": 19, "raman_active": false, "kinetic_energy": "O 82%, Ca 15%"}, {"frequency_cm-1": 370, "symmetry": "Ag", "relative_intensity": null, "raman_active": true, "kinetic_energy": "O 87%"}, {"frequency_cm-1": 388, "symmetry": "Ag", "relative_intensity": null, "raman_active": true, "kinetic_energy": "O 93%"}, {"frequency_cm-1": 396, "symmetry": "Bu (⊥ b)", "relative_intensity": 83, "raman_active": false, "kinetic_energy": "O 76%, Cu 21%"}, {"frequency_cm-1": 435, "symmetry": "Bu (⊥ b)", "relative_intensity": 33, "raman_active": false, "kinetic_energy": "O 96%", "motion": "stretches Cu–O"}, {"frequency_cm-1": 475, "symmetry": "Ag", "relative_intensity": null, "raman_active": true, "kinetic_energy": "O 91%", "motion": "stretches Cu–O"}, {"frequency_cm-1": 485, "symmetry": "Bu (⊥ b)", "relative_intensity": 79, "raman_active": false, "kinetic_energy": "O 92%", "motion": "stretches Cu–O"}, {"frequency_cm-1": 497, "symmetry": "Ag", "relative_intensity": null, "raman_active": true, "kinetic_energy": "O 91%", "motion": "stretches Cu–O"}, {"frequency_cm-1": 527, "symmetry": "Bg", "relative_intensity": null, "raman_active": true, "kinetic_energy": "O 89%", "motion": "stretches Cu–O"}, {"frequency_cm-1": 532, "symmetry": "Au (∥ b)", "relative_intensity": 89, "raman_active": false, "kinetic_energy": "O 89%", "motion": "stretches Cu–O"}]}, "structure": {"cell": {"a": 12.998, "b": 3.91, "c": 7.148, "beta": 105.47}, "sites": [["Ba", "4i", 0.1447, 0, 0.0771], ["Ca", "4i", 0.1484, 0, 0.5685], ["Cu", "4i", 0.498, 0, 0.7137], ["O", "4i", 0.001, 0, 0.2859], ["O", "4i", 0.3418, 0, 0.6483], ["O", "4i", 0.3481, 0, 0.2024]], "relaxed_in": "r²SCAN", "starting_structure": "a calculated one from the Alexandria database"}, "ground_state": {"method": "r²SCAN", "program": "dft", "energy_above_hull_meV_per_atom": 39, "magnetic_order": "antiferromagnetic"}, "notes_on_the_results": {"notes": ["The second strongest line, at 532 cm⁻¹, is 89% as strong as the strongest, so a small error could make them change places.", "The Born charges, as means over directions and each element's atoms, are 2.76 for Ba, 2.45 for Ca, 1.51 for Cu and −2.24 for O. A line's dipole needn't follow from the mean Born charges, since their principal values run from 0.11 to 2.61 for Cu and from −3.25 to −1.50 for O.", "The remaining notes are on the crystal's structure and ground state.", "Without a U, the gap in r²SCAN of a compound with moments on an open d shell can be several times too narrow."]}, "run_times": {"this_property": ["r²SCAN finite-difference Γ-point phonons with their ground state (24 atoms, 75 k-points, spin-polarised): 24 min on 16 vCPUs (Intel Xeon).", "r²SCAN single point with Berry-phase polarisation, 37 runs (24 atoms, 180 k-points, spin-polarised): 61 s to 4.6 min each on 16 vCPUs, summing to 93 min.", "HSE06 single point (24 atoms, 24 k-points, spin-polarised): 51 s on 16 vCPUs (Intel Xeon).", "HSE06 DFPT permittivity and Born charges with their ground state (24 atoms, 24 k-points, further k-points of its own for the field's response, spin-polarised): 14 min on 32 vCPUs (Intel Xeon).", "Together these used 39 vCPU-hours."]}}